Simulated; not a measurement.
{"fragment": "HI", "formula": "HI", "face": "β-Mo₂N(001)", "about": "Part of a network of reactions for the thermal atomic layer deposition of Mo2N on itself. The slab was cut from the crystal at rev-vdW-DF2's lattice (a = 4.244, c = 7.987 Å), and is 10.3 Å thick, with its lowest 67% of atoms held and Mo and N outermost. In rev-vdW-DF2 it had the lowest surface energy of 12 endings with the film's own formula, of 8 low-index faces that aren't polar, each in its smallest cell. In rev-vdW-DF2's tests of this slab with Cl, CO and an adatom, a finer k-mesh than the energies' moved an energy of adsorption by up to 0.03 eV (1.3%), a wider cell (where the site was the same) by 0.01 eV (0.4%), and more held layers by 0.01 eV (0.6%), where the percentages are of those energies' mean size. In rev-vdW-DF2 3.5% of the bulk crystal's phonon modes are imaginary, down to 125i cm⁻¹, so it may distort, though this slab didn't. By that functional's static energies this ending would take up more N wherever the film is stable, so a lone fragment here binds to a face that would probably be partly covered. Vibrations are taken on a rigid slab, so by the reduced mass the stretch of a bond to one of its N, other than H's, can be a quarter or more too low. The film is taken to be this form of the crystal, though it may grow in another, or be amorphous.", "method": "Plane-wave PAW DFT. rev-vdW-DF2 made the structures and vibrations, from starts that learned potentials proposed, and r²SCAN+rVV10, optB88-vdW and RPBE are single points on those structures. optB88-vdW is close kin to rev-vdW-DF2, so their agreement shows little, and RPBE has no dispersion, so it binds large fragments too weakly. A star marks what is adsorbed. Each fragment is alone in its cell on a clean face, where a film that grows is crowded and rough. Energies are electronic, with no zero-point energy unless they say so. The slab is Mo72N36, with its lowest 72 atoms held, in a cell of 1.08 nm² by 27.5 Å, with a dipole correction. Its k-mesh is 2×2 shifted for structures and 3×3 shifted for energies, which are extrapolated from a Gaussian smearing of 0.2 eV. Each energy had a search for lower electronic states. rev-vdW-DF2's also tested for a magnet, and the other methods have spin only where it found one. Free molecules and solids were relaxed in rev-vdW-DF2 too, in cells and meshes of their own, and each method has one cutoff for them and the slab. Atoms count as bonded within 1.22 times the sum of their covalent radii plus 0.1 Å, and hollows of different stacking aren't told apart. Wavenumbers are with the slab held still, so by the reduced mass the stretch of a bond to one of its atoms is too low, by up to about half where that atom is much the lighter.", "search": "The learned potential PET-MAD relaxed 32 starts, which were made by docking it at random sites. It then tried 16 changes to the lowest. Another learned potential relaxed 48 more starts. DFT relaxed 5 of the proposed structures.", "known_errors": ["Against 9 binding energies of H, O and small molecules on Ru, Rh and Ir, derived from measurements, the mean absolute error was 0.33 eV (29% of the mean size) in rev-vdW-DF2, 0.49 (43%) in r²SCAN+rVV10, 0.33 (29%) in optB88-vdW and 0.29 (25%) in RPBE. In rev-vdW-DF2, all of them were too strong. RPBE's error is mostly that of NH₃ and two alkanes, which it binds too weakly or not at all. In rev-vdW-DF2, 7 differences between them of over 0.2 eV (0.61 on average) were 25% off, and 100% had the right sign. So rev-vdW-DF2 missed our pass mark (0.2 eV and 25%, with differences under 50% off and 85% right in sign). Trends between faces are barely tested. No measured case had a halogen, a precursor or a large ligand, or was on Mo or a compound.", "A random 75 early fragments were searched again, about three times as hard and from another seed. In rev-vdW-DF2 that found a state over 0.1 eV lower (3% of a mean formation energy) in 6 of them, by at most 0.8 eV. The larger ones among them had had about 50 to 65 starts on PET-MAD, where later ones have 112."], "first_starts_that_became_something_else_on_PET-MAD": {"H* + I*": 24}, "adsorption_energy_eV": {"reaction": "HI(g) → HI*", "rev-vdW-DF2": -0.82, "r²SCAN+rVV10": -0.87, "optB88-vdW": -0.82, "RPBE": -0.15, "range": "0.72 eV, 108% of their mean size (0.05 eV without RPBE)", "signs": "agree"}, "desorption": {"about": "Whole, by detailed balance with an ideal gas, assuming that every collision sticks with no barrier, on 15 sites a nm². It may react sooner. The adsorbate's atoms vibrate harmonically on a rigid slab, with imaginary modes and those under 50 cm⁻¹ raised to that, which understates the entropy of what is loosely bound.", "°C": [200, 300, 400], "rev-vdW-DF2_zero_point_change_on_adsorbing_eV": 0.0, "free_energy_of_adsorption_at_10_Pa_eV": {"rev-vdW-DF2": [0.23, 0.45, 0.66], "r²SCAN+rVV10": [0.19, 0.41, 0.62], "optB88-vdW": [0.24, 0.45, 0.67], "RPBE": [0.9, 1.12, 1.33]}, "log10_rate_constant_per_s": {"rev-vdW-DF2": [6.3, 7.8, 8.8], "r²SCAN+rVV10": [5.9, 7.4, 8.4], "optB88-vdW": [6.4, 7.8, 8.8], "RPBE": [13.4, 13.6, 13.8], "range": [7.5, 6.2, 5.4], "range_without_RPBE": [0.5, 0.4, 0.4]}}, "in_rev-vdW-DF2": {"bonded": "I to 2 Mo", "bonds_to_the_slab_Å": {"I1–Mo(s)": [2.92, 2.94]}, "own_bonds_Å": {"I1–H2": 1.77}, "bader_charge_e": -0.17, "bader_charges_e": {"I1": -0.03, "H2": -0.14}, "work_function_eV": {"clean": 4.15, "with_it": 4.01}, "d_band_centre_of_the_bonded_atoms_when_clean_eV": -0.3, "largest_move_of_a_slab_atom_Å": 0.12, "wavenumbers_cm-1": "40 43 87 304 342 1406", "poses_and_their_eV_above_it_on_the_structures_mesh": [["I to 2 Mo", 0.0], ["I to 3 Mo", 0.02]], "structure_Å": "I1 0.00 0.00 2.13; H2 1.19 -0.01 3.43; Mo(s) 0.82 1.42 -0.32; Mo(s) 0.80 -1.50 -0.25"}, "run_times": ["a search for a fragment's poses with the learned potential PET-MAD (110 atoms): 262 s on 16 vCPUs (Intel Xeon).", "relaxations with a learned potential, and not DFT (110 atoms): 7 s on one shared H100.", "rev-vdW-DF2 relaxation of a slab, 6 runs (108 to 110 atoms): 56 to 544 s each on 16 vCPUs (AMD EPYC, Intel Xeon).", "rev-vdW-DF2 single point on a slab, with a search for lower electronic states, 4 runs (108 to 110 atoms): 31 to 1,750 s each on 16 vCPUs (AMD EPYC, Intel Xeon).", "r²SCAN+rVV10 single point on a slab, with a search for lower electronic states, 2 runs (108 to 110 atoms): 227 to 306 s each on 16 vCPUs (AMD EPYC).", "optB88-vdW single point on a slab, with a search for lower electronic states, 2 runs (108 to 110 atoms): 86 to 95 s each on 16 vCPUs (AMD EPYC, Intel Xeon).", "RPBE single point on a slab, with a search for lower electronic states, 2 runs (108 to 110 atoms): 78 to 122 s each on 16 vCPUs (Intel Xeon).", "rev-vdW-DF2 force constants of an adsorbate by finite differences in the DFT code (110 atoms): 232 s on 16 vCPUs (AMD EPYC)."]}